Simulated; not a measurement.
{"formula": "C7H14O6P2", "space_group": "C2/c", "property": "spin–orbit splittings at the band edges", "method": {"name": "r²SCAN with spin–orbit coupling", "program": "dft", "known_error": "In our tests on 11 semiconductors with no atom heavier than tellurium, r²SCAN's split-off energies were typically 5% under the measured ones (in Carrier and Wei, arXiv:cond-mat/0403409), while its gaps are usually too narrow, and its spin splittings have had only one test against measurement (Sakano et al., arXiv:1205.3005)."}, "notes": ["The bands, and so the gap, were made self-consistent with spin–orbit coupling, with no atom moved.", "The crystal has an inversion, which with time reversal keeps every level twofold, so no band's spins are split.", "Coordinates of k are in the reciprocal axes of the conventional cell.", "The remaining notes are on the crystal's structure and ground state.", "In a crystal of molecules, the gap in r²SCAN+rVV10 was typically 35 to 45% narrower than by G₀W₀ in our tests."], "structure": {"cell": {"a": 15.922, "b": 5.515, "c": 11.987, "beta": 95.11}, "sites": [["C", "4e", 0, 0.1615, 0.25], ["C", "8f", 0.0271, 0.3165, 0.3528], ["C", "8f", 0.0731, -0.0017, 0.2233], ["C", "8f", 0.205, 0.4568, 0.6042], ["H", "8f", 0.0497, 0.1991, 0.4228], ["H", "8f", 0.0531, 0.123, 0.6539], ["H", "8f", 0.0762, 0.4463, 0.3367], ["H", "8f", 0.0964, 0.1073, 0.7965], ["H", "8f", 0.186, 0.3064, 0.5482], ["H", "8f", 0.2128, 0.3905, 0.6901], ["H", "8f", 0.2355, 0.0317, 0.9191], ["P", "8f", 0.1256, 0.3181, 0.0884], ["O", "8f", 0.0431, 0.4607, 0.1163], ["O", "8f", 0.1172, 0.1869, 0.9804], ["O", "8f", 0.1442, 0.1436, 0.194]], "relaxed_in": "r²SCAN+rVV10", "starting_structure": "a measured one from the Crystallography Open Database"}, "values": {"r²SCAN_gap_without_the_coupling_eV": 6.34, "r²SCAN_gap_with_the_coupling_eV": 6.34, "valence_top_at": "near k = (0.08, 0.25, −0.08)", "conduction_bottom_at": "Γ", "valence_spin_splitting_meV": 0, "valence_spin_splitting_coefficient_α_eV_Å": 0, "conduction_spin_splitting_meV": 0, "conduction_spin_splitting_coefficient_α_eV_Å": 0}, "ground_state": {"method": "r²SCAN+rVV10", "program": "dft", "energy_above_hull_meV_per_atom": 144, "magnetic_order": "none"}, "notes_on_the_results": {"notes": ["Without the coupling, neither edge is a threefold level that lies clear of the other bands, so no split-off energy is given."]}, "run_times": {"this_property": ["r²SCAN single point, 2 runs (58 atoms): 3 s (16 k-points) and 20 s (80 k-points) on 16 vCPUs.", "r²SCAN single point with band energies, 2 runs (58 atoms, 16 k-points): 20 s (bands at 57 k-points) and 20 s (bands at 14 k-points) on 16 vCPUs (Intel Xeon).", "r²SCAN+SOC single point with band energies (58 atoms, 16 k-points, with a search for the band edges over many further k-points): 27 s on 16 vCPUs (Intel Xeon).", "Together these used 24 vCPU-minutes."]}}